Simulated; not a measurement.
{"formula": "BaCrSbO6", "space_group": "P312", "property": "electric field gradients and quadrupole couplings", "method": {"name": "r²SCAN+U (U = 1 eV on Cr)", "program": "dft", "known_error": "In our tests on 74 crystals, none a known magnet or with a U, 83 quadrupole couplings lay typically 10% from the measured ones, but small ones can be far off, and in four salts with nearly degenerate d orbitals Fe's Mössbauer splittings were mostly 1.6 to 3 times too large."}, "notes": ["The gradients are for atoms at rest. Vzz is the tensor's principal value of largest size. A coupling is the size of eQVzz/h, for the isotope's tabulated quadrupole moment Q (Stone, IAEA, INDC(NDS)-0833, 2021).", "Spin–orbit coupling is left out, which can move the gradients at and beside Sb. In our tests it moved some heavy elements' by next to nothing, and Bi's in Bi₂Se₃ by over half.", "The gradients are those of the magnetic state, whose order, uneven filling of the orbitals or slight distortion can give a site a gradient or an asymmetry that the structure's symmetry forbids. Where it makes a site's atoms differ, the largest is given. An NQR line leaves out the hyperfine field of that order, which would split it.", "The remaining notes are on the crystal's structure and ground state.", "In our tests on oxides, the gap in r²SCAN with a U missed measured ones by 0.5 eV on average, and was about as often too wide as too narrow.", "r²SCAN+U can choose the wrong magnetic order, or give one to a crystal that really has none."], "caution": "The crystal's structure or ground state is in some doubt; see the notes after the results.", "values": {"sites": {"Ba": {"Vzz_1e21_V_per_m2": -4.53, "asymmetry": 0.01, "isotope": "137Ba", "quadrupole_coupling_size_MHz": 25.8, "highest_NQR_line_MHz": 12.9}, "Cr": {"Vzz_1e21_V_per_m2": -12.3, "asymmetry": 0.02, "isotope": "53Cr", "quadrupole_coupling_size_MHz": 44.7, "highest_NQR_line_MHz": 22.3}, "Sb": {"Vzz_1e21_V_per_m2": 1.77, "asymmetry": 0.05, "Vzz_axis": "along c", "isotope": "121Sb", "quadrupole_coupling_size_MHz": 23.2, "highest_NQR_line_MHz": 6.96}, "O": {"Vzz_1e21_V_per_m2": 5.66, "asymmetry": 0.61, "isotope": "17O", "quadrupole_coupling_size_MHz": 3.5, "highest_NQR_line_MHz": 0.988}}}, "structure": {"cell": {"a": 5.184, "c": 5.689}, "sites": [["Ba", "1a", 0, 0, 0], ["Cr", "1d", "1/3", "2/3", 0.5], ["Sb", "1f", "2/3", "1/3", 0.5], ["O", "6l", 0.0158, 0.4114, 0.306]], "relaxed_in": "r²SCAN+U (U = 1 eV on Cr)", "starting_structure": "a calculated one from the Alexandria database"}, "ground_state": {"method": "r²SCAN+U", "program": "dft", "energy_above_hull_meV_per_atom": 173, "magnetic_order": "antiferromagnetic"}, "notes_on_the_results": {"notes": ["By Löwdin's projections, Sb's p orbital along the axis of Vzz holds 0.57 electrons, and the two across it 0.58 each on average. These counts move charge from anions to cations, so they compare only between sites with like neighbours, and to about 0.03 electron. In our tests an imbalance of under 0.2 electron followed the gradient poorly.", "The remaining notes are on the crystal's structure and ground state.", "The electrons with a U may settle in several states, and this is the lowest that a search found in this cell."]}, "run_times": {"this_property": ["r²SCAN+U single point with electric field gradients (18 atoms, 256 k-points, spin-polarised): 46 s on 16 vCPUs (AMD EPYC).", "r²SCAN+U single point (18 atoms, 256 k-points, spin-polarised): 55 s on 16 vCPUs (AMD EPYC).", "Together these used 27 vCPU-minutes."]}}